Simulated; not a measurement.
{"formula": "Ga3AsS3", "space_group": "Cm", "property": "infrared spectrum", "method": {"name": "r²SCAN, from the harmonic vibrations at Γ and the Born charges", "program": "dft", "known_error": "In our tests of r²SCAN on 200 measured infrared and Raman lines of 41 crystals, half of the frequencies were within 1.6% and nine in ten within 7%, soft ones worst, but no intensity was compared with a measurement."}, "notes": ["By symmetry, the optical modes are 12A′ + 6A″, seen in both Raman and infrared spectra.", "Only a few kinds of bond are examined in naming a mode's motion, so it may also stretch others.", "The lines are at their harmonic, transverse frequencies. Stability away from Γ wasn't calculated. Intensities are areas, averaged over directions and for a mole of the formula as it's written. A relative one has the largest as 100. Brackets give the direction of the field that is absorbed. Only the main shares of the kinetic energy are given.", "The remaining notes are on the crystal's structure and ground state.", "The gap in r²SCAN is typically 20 to 30% too narrow, by our tests."], "caution": "Some of these results are doubtful; see the notes after them.", "structure": {"cell": {"a": 12.757, "b": 3.783, "c": 6.638, "beta": 99.28}, "sites": [["Ga", "2a", 0, 0, 0], ["Ga", "2a", 0.2238, 0, 0.7624], ["Ga", "2a", 0.4926, 0, 0.4969], ["As", "2a", 0.418, 0, 0.8096], ["S", "2a", 0.1756, 0, 0.0666], ["S", "2a", 0.6749, 0, 0.5527], ["S", "2a", 0.9311, 0, 0.3077]], "relaxed_in": "r²SCAN", "starting_structure": "a calculated one, made by putting other elements into a structure from the Materials Project or the Crystallography Open Database and relaxing it with the learned potential PET-OMat"}, "values": {"infrared_active_lines": 18, "strongest_line_cm-1": 262, "its_intensity_km_per_mol": 435, "total_intensity_km_per_mol": 2132, "highest_polar_longitudinal_frequency_cm-1": 419, "lines": [{"frequency_cm-1": 64, "symmetry": "A″ (∥ b)", "relative_intensity": 3, "raman_active": true, "kinetic_energy": "Ga 43%, S 40%, As 17%"}, {"frequency_cm-1": 80, "symmetry": "A′ (⊥ b)", "relative_intensity": 2, "raman_active": true, "kinetic_energy": "Ga 57%, S 34%"}, {"frequency_cm-1": 89, "symmetry": "A″ (∥ b)", "relative_intensity": 3, "raman_active": true, "kinetic_energy": "Ga 48%, S 44%"}, {"frequency_cm-1": 97, "symmetry": "A″ (∥ b)", "relative_intensity": 7, "raman_active": true, "kinetic_energy": "Ga 61%, S 37%"}, {"frequency_cm-1": 111, "symmetry": "A′ (⊥ b)", "relative_intensity": 0, "raman_active": true, "kinetic_energy": "Ga 71%, S 23%"}, {"frequency_cm-1": 146, "symmetry": "A′ (⊥ b)", "relative_intensity": 10, "raman_active": true, "kinetic_energy": "Ga 49%, S 37%"}, {"frequency_cm-1": 201, "symmetry": "A′ (⊥ b)", "relative_intensity": 12, "raman_active": true, "kinetic_energy": "Ga 75%, S 24%"}, {"frequency_cm-1": 239, "symmetry": "A′ (⊥ b)", "relative_intensity": 12, "raman_active": true, "kinetic_energy": "As 47%, Ga 27%, S 26%"}, {"frequency_cm-1": 262, "symmetry": "A″ (∥ b)", "relative_intensity": 100, "raman_active": true, "kinetic_energy": "S 37%, Ga 36%, As 27%", "motion": "stretches Ga–S"}, {"frequency_cm-1": 264, "symmetry": "A″ (∥ b)", "relative_intensity": 9, "raman_active": true, "kinetic_energy": "S 42%, Ga 32%, As 27%", "motion": "stretches Ga–S"}, {"frequency_cm-1": 265, "symmetry": "A′ (⊥ b)", "relative_intensity": 10, "raman_active": true, "kinetic_energy": "S 40%, As 32%, Ga 28%"}, {"frequency_cm-1": 271, "symmetry": "A′ (⊥ b)", "relative_intensity": 13, "raman_active": true, "kinetic_energy": "Ga 45%, As 43%"}, {"frequency_cm-1": 285, "symmetry": "A′ (⊥ b)", "relative_intensity": 23, "raman_active": true, "kinetic_energy": "S 61%, Ga 33%", "motion": "stretches Ga–S"}, {"frequency_cm-1": 299, "symmetry": "A″ (∥ b)", "relative_intensity": 52, "raman_active": true, "kinetic_energy": "S 76%, Ga 24%", "motion": "stretches Ga–S"}, {"frequency_cm-1": 320, "symmetry": "A′ (⊥ b)", "relative_intensity": 85, "raman_active": true, "kinetic_energy": "S 83%, Ga 17%", "motion": "stretches Ga–S"}, {"frequency_cm-1": 341, "symmetry": "A′ (⊥ b)", "relative_intensity": 63, "raman_active": true, "kinetic_energy": "S 74%, Ga 24%", "motion": "stretches Ga–S"}, {"frequency_cm-1": 381, "symmetry": "A′ (⊥ b)", "relative_intensity": 20, "raman_active": true, "kinetic_energy": "S 61%, Ga 38%", "motion": "stretches Ga–S"}, {"frequency_cm-1": 394, "symmetry": "A′ (⊥ b)", "relative_intensity": 65, "raman_active": true, "kinetic_energy": "S 75%, Ga 25%", "motion": "stretches Ga–S"}]}, "ground_state": {"method": "r²SCAN", "program": "dft", "energy_above_hull_meV_per_atom": 22, "magnetic_order": "none"}, "notes_on_the_results": {"notes": ["The second strongest line, at 320 cm⁻¹, is 85% as strong as the strongest, so a small error could make them change places.", "The Born charges, as means over directions and each element's atoms, are 2.48 for Ga, −1.59 for As and −1.95 for S. A line's dipole needn't follow from the mean Born charges, since their principal values run from 1.78 to 3.13 for Ga and from −2.95 to −0.94 for S."]}, "run_times": {"this_property": ["r²SCAN DFPT Γ-point phonons, permittivity and Born charges with their ground state (7 atoms, 128 k-points, 432-point k-mesh for the density and further k-points of its own for the field's response): 67 s on 16 vCPUs (AMD EPYC)."]}}